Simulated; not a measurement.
{"formula": "ThTiAsO", "space_group": "P4/nmm", "property": "electric field gradients and quadrupole couplings", "method": {"name": "r²SCAN", "program": "dft", "known_error": "In our tests on 74 crystals, none a known magnet or with a U, 83 quadrupole couplings lay typically 10% from the measured ones, but small ones can be far off, and in four salts with nearly degenerate d orbitals Fe's Mössbauer splittings were mostly 1.6 to 3 times too large."}, "notes": ["The gradients are for atoms at rest. Vzz is the tensor's principal value of largest size. A coupling is the size of eQVzz/h, for the isotope's tabulated quadrupole moment Q (Stone, IAEA, INDC(NDS)-0833, 2021).", "Spin–orbit coupling is left out, which can move the gradients at and beside Th. In our tests it moved some heavy elements' by next to nothing, and Bi's in Bi₂Se₃ by over half.", "We haven't compared a gradient at Th with measurement, so the known error doesn't cover it.", "The gradients are those of the magnetic state, whose order, uneven filling of the orbitals or slight distortion can give a site a gradient or an asymmetry that the structure's symmetry forbids. Where it makes a site's atoms differ, the largest is given. An NQR line leaves out the hyperfine field of that order, which would split it.", "The remaining notes are on the crystal's structure and ground state.", "r²SCAN can give a metal moments that are too large, or that the real one lacks, and can choose the wrong order."], "caution": "Some of these results are doubtful; see the notes after them.", "values": {"sites": {"Th": {"Vzz_1e21_V_per_m2": -4.1, "asymmetry": 0.19, "isotope": "229Th", "quadrupole_coupling_size_MHz": 308, "highest_NQR_line_MHz": 91.9}, "Ti": {"Vzz_1e21_V_per_m2": 1.05, "asymmetry": 0.09, "isotope": "49Ti", "quadrupole_coupling_size_MHz": 6.25, "highest_NQR_line_MHz": 1.34}, "As": {"Vzz_1e21_V_per_m2": -2.28, "asymmetry": 0.04, "Vzz_axis": "at 43° to its shortest bond (to Ti)", "isotope": "75As", "quadrupole_coupling_size_MHz": 17.1, "highest_NQR_line_MHz": 8.57}, "O": {"Vzz_1e21_V_per_m2": 0.76, "asymmetry": 0.09, "isotope": "17O", "quadrupole_coupling_size_MHz": 0.474, "highest_NQR_line_MHz": 0.142}}}, "structure": {"origin_choice": 2, "cell": {"a": 3.96, "c": 9.129}, "sites": [["Th", "2c", 0.25, 0.25, 0.3523], ["Ti", "2a", 0.75, 0.25, 0], ["As", "2c", 0.25, 0.25, 0.806], ["O", "2b", 0.75, 0.25, 0.5]], "relaxed_in": "r²SCAN", "starting_structure": "a calculated one from the Open Quantum Materials Database"}, "ground_state": {"method": "r²SCAN", "program": "dft", "energy_above_hull_meV_per_atom": 18, "magnetic_order": "antiferromagnetic"}, "notes_on_the_results": {"notes": ["By Löwdin's projections, As's p orbital along the axis of Vzz holds 1.35 electrons, and the two across it 1.32 each on average. These counts move charge from anions to cations, so they compare only between sites with like neighbours, and to about 0.03 electron. In our tests an imbalance of under 0.2 electron followed the gradient poorly.", "At Th, Ti and O, a coarser mesh of k-points may change the gradient by up to a quarter, or by 0.04 × 10²¹ V/m² where it is small.", "The remaining notes are on the crystal's structure and ground state.", "In its magnetic order, a distortion shifts atoms by up to 0.01 Å, which is averaged out in the structure that is given.", "The ground state's bands, in r²SCAN, touch or overlap only slightly, and that functional can close a real gap."]}, "run_times": {"this_property": ["r²SCAN single point with electric field gradients, 2 runs (16 atoms, spin-polarised): 51 s (300 k-points) and 2.1 min (660 k-points) on 16 vCPUs (Intel Xeon).", "r²SCAN single point (16 atoms, 400 k-points, spin-polarised): 85 s on 16 vCPUs (Intel Xeon).", "Together these used 70 vCPU-minutes."]}}